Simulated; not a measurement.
{"formula": "K2LaTa5O15", "space_group": "P4/mbm", "property": "band gap", "method": {"name": "HSE06, without phonons or spin–orbit coupling, but for the values that name the coupling", "program": "dft"}, "notes": ["HSE06's band edges were sought on its k-mesh, at points where the ground state's bands lie at or near their edges, and where its own levels pointed to a narrower gap. So a place that symmetry doesn't fix is usually taken from those bands, and is only rough.", "The change that spin–orbit coupling makes to the gap is from HSE06 made self-consistent with it.", "Coordinates of k are in the reciprocal axes of the conventional cell."], "values": {"band_gap_eV": 4.07, "gap_type": "indirect", "valence_top_at": "near k = (0.33, 0.33, 0.5)", "conduction_bottom_at": "near k = (0.22, 0.22, 0)", "least_direct_gap_eV": 4.49, "least_direct_gap_at": "near k = (0.33, 0.28, 0)", "band_gap_with_spin_orbit_eV": 4.06, "least_direct_gap_with_spin_orbit_eV": 4.47}, "structure": {"cell": {"a": 12.606, "c": 3.921}, "sites": [["K", "4g", 0.1696, 0.6696, 0], ["La", "2a", 0, 0, 0], ["Ta", "2c", 0, 0.5, 0.5], ["Ta", "8j", 0.0765, 0.2144, 0.5], ["O", "2d", 0, 0.5, 0], ["O", "4h", 0.2838, 0.7838, 0.5], ["O", "8i", 0.0776, 0.1947, 0], ["O", "8j", 0.0019, 0.6571, 0.5], ["O", "8j", 0.0615, 0.8667, 0.5]], "relaxed_in": "r²SCAN", "starting_structure": "a calculated one from the Materials Project"}, "ground_state": {"method": "r²SCAN", "program": "dft", "energy_above_hull_meV_per_atom": 0, "band_gap_eV": 3.1, "band_gap_with_spin_orbit_eV": 3.07, "magnetic_order": "none"}, "notes_on_the_results": {"on_the_method": {"known_error": "In our tests on 35 oxides of early transition metals to which it gave over 4 eV, HSE06's gap was always wider than the measured one, mostly an edge of absorption, by 1.0 eV on average."}}, "run_times": {"this_property": ["HSE06 single point with band energies, 2 runs (46 atoms): 38 s (6 k-points, bands at 3 k-points) and 48 s (12 k-points, bands at 8 k-points) on 16 vCPUs (AMD EPYC).", "HSE06+SOC single point with band energies (46 atoms, 6 k-points, bands at 3 k-points): 2.5 min on 32 vCPUs (AMD EPYC).", "Together these used 1.7 vCPU-hours."]}}